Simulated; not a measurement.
{"material": "amorphous SiO₂/largely crystalline HfO₂ with an oxide layer of 50% Ge and 50% Pm", "family": "dipole layers between amorphous silica and largely crystalline hafnia", "design": {"dopant": "Pm", "codopant": "Ge", "share": 50}, "added_cations_1e14_per_cm2": {"Ge": 3.63, "Pm": 3.63}, "method": "Learned potentials made this structure. NEP89 quenched the two films, and PET-MAD relaxed them, and then, with every mass set to 25 u, melted the middle of the stack at 5000 K, held it at 3200 K for 4.5 ps, cooled it to 1400 K in 9 ps and then to 100 K, and relaxed it. r²SCAN in our DFT code at 500 eV (PAW, Γ point, dipole correction) then relaxed it for up to 12 steps, towards 0.12 eV/Å. Atoms tagged 0 stayed where the potentials put them, and those tagged 2 moved as one body. The undoped stacks' and crystalline oxides' values were calculated beforehand in our DFT code, with the same PAW files. A threshold shift is the vacuum step of a blank, which is the same stack with a layer of HfO₂, less this stack's. The learned potential is poor for open 4f shells, so it melted La in place of Pm, and only the DFT relaxation tells the two apart. There Pm is trivalent, with its 4f electrons held in the core, so their levels are left out of the gap.", "check_against_measurements": "This method missed its check: for six elements, differences between mean shifts were 0.32 V off, where 0.25 was allowed and predicting no change gives 0.44. That supports a large change's direction, and not its size. The other quantities are unchecked. No measured shift was compared for Ge. No measured shift was compared for Pm.", "limits": "There is no silicon channel, gate metal or fixed charge, and the layer was put at the interface by hand. The potentials have no explicit long-range electrostatics. PET-MAD's energies favour large dipoles more than r²SCAN's do, so it probably exaggerates differences between layers. The slab's free faces can set its gap. The melt's height is fixed by an assumed volume for each oxide, which the added thickness mostly repeats.", "note": "This is one small glass. Its step scatters from glass to glass by 0.6 to 1.2 V, depending on the layer, so only the mean of many is a prediction. A state's shares are as our DFT code divides it among the atoms, and another division would give other shares.", "caution": "Some of these results are doubtful; see the notes after them.", "zero_of_the_shifts": "The blank only adds HfO₂ to HfO₂, which should shift nothing, yet its vacuum step lies 0.26 ± 0.05 V from that of the stack with no layer, for an unknown cause. So the zero of these shifts is unsure by about that much, and those from the blank were mostly more negative than the measured ones. This layer's mean shift is negative from the blank and positive from the stack with no layer, so the calculation doesn't show which way it moves a threshold.", "threshold_shift_of_all_cells_V": {"mean": -0.233, "standard_error": 0.072, "cells": 126, "mean_from_the_stack_with_no_layer": 0.036}, "r2SCAN": {"vacuum_step_hafnia_less_silica_eV": -1.088, "slab_gap_eV": 4.152, "highest_filled_state_shares": {"O": 0.95, "Si": 0.0, "Hf": 0.05, "Ge": 0.0, "Pm": 0.0}, "lowest_empty_state_shares": {"O": 0.56, "Si": 0.04, "Hf": 0.24, "Ge": 0.12, "Pm": 0.04}, "threshold_shift_V": -0.374, "largest_force_left_eV_per_angstrom": 0.084, "dopants": {"Ge": {"effective_coordination_number": 3.96, "oxygen_bond_angstrom": 1.754, "share_of_its_oxygens_on_Si": 0.4, "share_of_its_oxygens_on_Hf": 0.53}, "Pm": {"effective_coordination_number": 5.62, "oxygen_bond_angstrom": 2.381, "share_of_its_oxygens_on_Si": 0.36, "share_of_its_oxygens_on_Hf": 0.77}}, "Si_O_Si_bridges": 42, "oxygens_on_one_Si": 12, "O_O_bonds": 0}, "structure_from_the_learned_potentials": {"cell_angstrom": [10.5, 10.5, 29.0], "elements": "O Si O O O O O O O O O O O Si Si Si O O Si Si O O O O Si Si O Si Si O Si O Si O O O O Si O Si Si O O O Si O O O O O Si O O O O O O O Si O Si O Si O O Si Si Si Si O O O Hf O O Hf Hf O O O O O O O O O O O O Hf O O O Hf O Hf O O O O O O Hf O Hf O O Hf Hf Hf O O Hf O O O Hf Hf O O O O Hf O Hf Hf O Hf O Hf O Hf O O Hf Hf O O O Hf O O O Hf Ge O O O O O O O Ge O O Ge O O Pm Ge Pm O O O Pm Pm", "tags": "0110011100010000110011011111000110010011100000101001011000011110001100111112112222211121222111121121222111221121222211221121212211222112221112121111111111111111111111", "positions_angstrom": [[9.02, 7.674, 5.936], [8.79, 9.078, 11.954], [1.878, 4.674, 9.232], [6.569, 7.898, 8.546], [5.704, 0.952, 7.588], [3.305, 6.342, 10.69], [7.545, 9.061, 12.957], [2.485, 1.928, 9.349], [7.184, 9.766, 5.998], [5.627, 4.313, 5.37], [6.888, 3.154, 7.255], [10.48, 5.374, 12.4], [9.786, 10.264, 5.896], [10.114, 6.482, 6.274], [3.222, 9.884, 6.216], [6.782, 3.162, 5.626], [9.836, 7.906, 12.53], [3.49, 9.038, 12.45], [4.653, 4.762, 6.636], [9.652, 3.538, 5.911], [5.708, 5.843, 10.197], [0.908, 6.947, 10.565], [3.261, 10.345, 7.768], [5.841, 2.363, 9.638], [4.477, 5.266, 11.092], [2.073, 6.257, 9.634], [2.224, 9.946, 10.157], [0.564, 6.89, 12.152], [9.175, 4.836, 8.533], [6.327, 1.685, 5.136], [5.993, 0.391, 6.064], [6.967, 10.387, 9.62], [3.292, 10.256, 11.375], [0.166, 2.249, 5.769], [3.303, 5.57, 6.211], [2.173, 2.883, 18.182], [5.41, 5.811, 7.602], [2.508, 6.942, 6.628], [4.67, 0.186, 10.711], [4.505, 1.856, 15.318], [7.632, 9.0, 9.18], [2.224, 7.022, 8.221], [3.272, 8.268, 6.136], [9.987, 6.098, 7.866], [8.67, 9.215, 6.427], [1.891, 0.118, 5.595], [9.565, 0.03, 11.928], [4.352, 3.371, 7.472], [5.042, 5.046, 12.553], [10.084, 5.055, 5.464], [0.534, 0.724, 6.298], [8.414, 8.47, 10.499], [1.067, 7.062, 5.917], [1.787, 9.795, 14.302], [5.005, 3.433, 15.205], [8.748, 9.251, 8.048], [8.274, 3.358, 5.055], [9.363, 3.619, 7.494], [5.638, 2.512, 8.061], [3.817, 3.801, 10.672], [6.093, 0.949, 10.471], [2.929, 1.991, 14.803], [10.296, 4.04, 11.445], [4.597, 10.316, 5.496], [0.81, 0.624, 7.928], [6.348, 6.304, 8.802], [2.37, 3.358, 10.096], [2.712, 8.502, 13.779], [2.168, 0.381, 8.818], [7.698, 5.417, 8.797], [6.789, 1.42, 11.8], [9.7, 4.425, 10.004], [6.409, 4.621, 16.346], [0.267, 8.724, 20.327], [7.2, 8.988, 20.093], [1.955, 0.738, 23.513], [7.197, 10.276, 14.74], [1.005, 0.44, 17.951], [3.704, 7.137, 23.944], [3.704, 9.944, 23.885], [7.203, 9.946, 23.893], [7.206, 1.887, 23.943], [3.705, 4.695, 23.89], [0.285, 0.853, 20.254], [7.165, 3.566, 20.257], [7.345, 4.858, 14.618], [8.945, 4.741, 21.937], [1.971, 8.465, 18.346], [8.953, 7.462, 22.129], [8.954, 0.74, 23.515], [5.453, 9.989, 21.931], [7.545, 6.275, 16.913], [0.88, 4.506, 15.818], [5.256, 9.678, 19.617], [7.038, 6.078, 19.753], [1.955, 5.989, 23.517], [8.13, 1.496, 14.104], [9.45, 6.36, 18.952], [8.944, 9.99, 21.931], [7.123, 0.222, 16.655], [7.202, 4.697, 23.898], [5.454, 4.741, 21.936], [5.456, 0.74, 23.516], [5.43, 0.972, 14.363], [5.384, 4.852, 19.866], [3.571, 8.634, 20.322], [3.704, 1.885, 23.943], [0.205, 3.326, 22.417], [0.299, 2.282, 18.735], [4.031, 2.244, 18.685], [1.952, 4.737, 21.934], [9.584, 3.84, 18.046], [3.706, 8.575, 22.414], [1.955, 2.21, 22.125], [5.455, 7.462, 22.131], [1.952, 9.986, 21.93], [10.394, 5.515, 17.149], [8.815, 4.619, 19.849], [0.202, 9.944, 23.882], [0.205, 7.137, 23.943], [4.01, 3.372, 20.338], [1.61, 5.794, 18.109], [0.205, 8.574, 22.413], [6.273, 8.399, 15.206], [7.205, 3.33, 22.42], [7.785, 7.446, 18.508], [7.206, 7.138, 23.945], [3.705, 3.326, 22.417], [7.277, 2.993, 17.042], [9.2, 10.088, 19.861], [0.206, 1.886, 23.942], [8.953, 5.991, 23.52], [5.457, 2.212, 22.131], [9.054, 8.985, 18.199], [2.236, 6.973, 19.62], [5.456, 5.99, 23.521], [8.955, 2.214, 22.129], [0.203, 4.695, 23.888], [5.396, 8.494, 17.877], [1.823, 10.045, 19.672], [3.964, 6.181, 19.557], [1.954, 7.46, 22.127], [3.612, 0.492, 19.575], [7.204, 8.579, 22.417], [7.259, 1.462, 17.825], [8.966, 9.381, 15.127], [0.002, 3.523, 20.325], [1.739, 7.291, 13.237], [1.22, 3.28, 11.274], [8.784, 1.27, 18.724], [4.844, 6.102, 16.321], [5.986, 1.049, 19.015], [1.946, 1.003, 13.774], [2.68, 1.01, 12.213], [5.044, 3.992, 18.024], [4.985, 7.834, 16.211], [10.099, 7.066, 15.968], [0.364, 1.642, 13.914], [8.272, 7.101, 14.556], [9.402, 1.455, 12.953], [0.28, 9.257, 16.464], [9.222, 3.037, 12.157], [4.377, 1.465, 16.848], [3.512, 8.127, 15.149], [2.919, 4.51, 16.426], [6.441, 3.274, 13.104]]}, "structure_after_r2SCAN": {"cell_angstrom": [10.5, 10.5, 29.0], "elements": "O Si O O O O O O O O O O O Si Si Si O O Si Si O O O O Si Si O Si Si O Si O Si O O O O Si O Si Si O O O Si O O O O O Si O O O O O O O Si O Si O Si O O Si Si Si Si O O O Hf O O Hf Hf O O O O O O O O O O O O Hf O O O Hf O Hf O O O O O O Hf O Hf O O Hf Hf Hf O O Hf O O O Hf Hf O O O O Hf O Hf Hf O Hf O Hf O Hf O O Hf Hf O O O Hf O O O Hf Ge O O O O O O O Ge O O Ge O O Pm Ge Pm O O O Pm Pm", "tags": "0110011100010000110011011111000110010011100000101001011000011110001100111112112222211121222111121121222111221121222211221121212211222112221112121111111111111111111111", "positions_angstrom": [[9.02, 7.674, 5.936], [8.654, 8.927, 11.95], [1.851, 4.658, 9.207], [6.569, 7.898, 8.546], [5.704, 0.952, 7.588], [3.255, 6.311, 10.698], [7.333, 8.875, 12.853], [2.501, 1.918, 9.332], [7.184, 9.766, 5.998], [5.627, 4.313, 5.37], [6.888, 3.154, 7.255], [10.419, 5.252, 12.377], [9.786, 10.264, 5.896], [10.114, 6.482, 6.274], [3.222, 9.884, 6.216], [6.782, 3.162, 5.626], [9.646, 7.725, 12.542], [3.354, 9.008, 12.461], [4.653, 4.762, 6.636], [9.652, 3.538, 5.911], [5.67, 5.861, 10.182], [0.827, 6.89, 10.549], [3.261, 10.345, 7.768], [5.811, 2.332, 9.639], [4.452, 5.249, 11.07], [2.031, 6.24, 9.63], [2.231, 9.926, 10.132], [0.421, 6.779, 12.123], [9.175, 4.836, 8.533], [6.327, 1.685, 5.136], [5.993, 0.391, 6.064], [6.911, 10.337, 9.635], [3.227, 10.248, 11.402], [0.166, 2.249, 5.769], [3.303, 5.57, 6.211], [1.874, 2.598, 17.917], [5.41, 5.811, 7.602], [2.508, 6.942, 6.628], [4.644, 0.229, 10.842], [4.258, 1.7, 15.17], [7.624, 8.984, 9.171], [2.224, 7.022, 8.221], [3.272, 8.268, 6.136], [9.987, 6.098, 7.866], [8.67, 9.215, 6.427], [1.891, 0.118, 5.595], [9.399, -0.115, 11.957], [4.352, 3.371, 7.472], [5.036, 4.986, 12.516], [10.084, 5.055, 5.464], [0.534, 0.724, 6.298], [8.392, 8.381, 10.453], [1.067, 7.062, 5.917], [1.498, 9.691, 14.235], [4.742, 3.288, 15.067], [8.748, 9.251, 8.048], [8.274, 3.358, 5.055], [9.363, 3.619, 7.494], [5.638, 2.512, 8.061], [3.785, 3.785, 10.652], [6.078, 0.929, 10.483], [2.658, 1.875, 14.773], [10.238, 3.932, 11.42], [4.597, 10.316, 5.496], [0.81, 0.624, 7.928], [6.348, 6.304, 8.802], [2.338, 3.343, 10.076], [2.499, 8.455, 13.729], [2.168, 0.381, 8.818], [7.698, 5.417, 8.797], [6.864, 1.417, 11.763], [9.685, 4.388, 9.983], [6.092, 4.486, 16.235], [-0.059, 8.425, 20.13], [6.882, 8.681, 19.903], [1.602, 0.43, 23.31], [6.948, 10.124, 14.611], [0.647, 0.149, 17.745], [3.351, 6.829, 23.742], [3.351, 9.636, 23.682], [6.85, 9.638, 23.69], [6.853, 1.579, 23.74], [3.352, 4.386, 23.688], [-0.021, 0.57, 20.054], [6.819, 3.254, 20.062], [7.139, 4.668, 14.56], [8.592, 4.433, 21.734], [1.589, 8.173, 18.128], [8.6, 7.154, 21.926], [8.601, 0.432, 23.312], [5.1, 9.681, 21.729], [7.128, 6.218, 16.702], [0.663, 4.304, 15.563], [4.919, 9.422, 19.452], [6.7, 5.746, 19.493], [1.602, 5.681, 23.314], [7.9, 1.392, 14.095], [9.143, 6.042, 18.756], [8.59, 9.682, 21.728], [6.796, 0.081, 16.499], [6.849, 4.389, 23.696], [5.1, 4.433, 21.733], [5.103, 0.431, 23.314], [5.182, 0.89, 14.149], [5.023, 4.584, 19.685], [3.198, 8.364, 20.106], [3.351, 1.577, 23.74], [-0.148, 3.017, 22.214], [-0.007, 2.004, 18.514], [3.697, 1.971, 18.495], [1.599, 4.428, 21.732], [9.329, 3.56, 17.803], [3.353, 8.267, 22.211], [1.602, 1.902, 21.923], [5.102, 7.154, 21.929], [1.599, 9.677, 21.727], [10.166, 5.216, 16.91], [8.471, 4.289, 19.62], [-0.151, 9.636, 23.68], [-0.148, 6.829, 23.74], [3.67, 3.071, 20.143], [1.369, 5.497, 17.896], [-0.148, 8.266, 22.21], [5.989, 8.226, 15.045], [6.852, 3.022, 22.217], [7.521, 7.194, 18.374], [6.853, 6.83, 23.743], [3.352, 3.018, 22.214], [6.922, 2.869, 17.03], [8.884, 9.84, 19.668], [-0.147, 1.578, 23.739], [8.6, 5.683, 23.317], [5.104, 1.904, 21.928], [8.783, 8.736, 18.012], [1.865, 6.708, 19.434], [5.102, 5.682, 23.318], [8.602, 1.906, 21.926], [-0.15, 4.387, 23.685], [5.058, 8.283, 17.727], [1.491, 9.756, 19.463], [3.592, 5.904, 19.489], [1.601, 7.151, 21.925], [3.267, 0.218, 19.362], [6.851, 8.271, 22.214], [6.915, 1.28, 17.712], [8.674, 9.206, 15.036], [-0.343, 3.215, 20.118], [1.59, 7.215, 13.184], [1.177, 3.208, 11.231], [8.454, 1.039, 18.571], [4.477, 5.911, 16.127], [5.667, 0.782, 18.895], [1.659, 0.908, 13.725], [2.503, 0.954, 12.215], [4.633, 3.793, 17.832], [4.708, 7.65, 16.075], [9.762, 6.822, 15.83], [0.091, 1.552, 13.849], [7.939, 6.976, 14.488], [9.121, 1.37, 12.876], [-0.03, 8.964, 16.327], [9.121, 2.944, 12.067], [4.21, 1.235, 16.681], [3.247, 8.093, 15.117], [2.671, 4.251, 16.295], [6.21, 3.136, 13.137]]}, "notes_on_the_results": {"known_limit": "Where our DFT code holds a lanthanide's 4f shell in the core, it uses pslibrary's PAW files with an added f projector. That projector was set by agreement with VASP, so a repeat in VASP isn't wholly independent. "}, "run_times": ["melt and quench of 2 cells with the learned potential PET-MAD, 64 runs (166 atoms): 2,229 to 7,440 s each on 4 vCPUs (AMD EPYC, Intel Xeon).", "r²SCAN relaxation in our DFT code, 127 runs (166 atoms): 146 to 2,264 s each on 16 vCPUs (AMD EPYC, Intel Xeon).", "HSE06 single point in our DFT code, 4 runs (166 atoms): 524 to 1,050 s each on 16 vCPUs (AMD EPYC, Intel Xeon)."]}